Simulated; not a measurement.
{"formula": "La3InSn3", "space_group": "C2/m", "property": "electric field gradients and quadrupole couplings", "method": {"name": "r²SCAN", "program": "dft", "known_error": "In our tests on 74 crystals, 83 quadrupole couplings of various elements lay typically 10% from the measured ones, and within 25% four times in five, though small ones can be far off."}, "notes": ["The gradients are for atoms at rest. Vzz is the tensor's principal value of largest size. A coupling is the size of eQVzz/h, for the isotope's tabulated quadrupole moment Q (Stone, IAEA, INDC(NDS)-0833, 2021). A site's number counts its element's sites in the structure's order.", "Spin–orbit coupling is left out, which can move the gradients at and beside In and Sn. In our tests it moved some heavy elements' by next to nothing, and Bi's in Bi₂Se₃ by over half."], "caution": "Some of these results are doubtful; see the notes after them.", "structure": {"cell": {"a": 12.147, "b": 4.745, "c": 15.67, "beta": 107.25}, "sites": [["La", "4i", 0.013, 0, 0.3766], ["La", "4i", 0.1065, 0, 0.9232], ["La", "4i", 0.2303, 0, 0.2271], ["In", "4i", 0.2725, 0, 0.6217], ["Sn", "4i", 0.3667, 0, 0.4589], ["Sn", "4i", 0.3826, 0, 0.9238], ["Sn", "4i", 0.4971, 0, 0.777]], "relaxed_in": "r²SCAN", "starting_structure": "a calculated one from the Alexandria database"}, "values": {"sites": {"La1": {"Vzz_1e21_V_per_m2": 6.2, "asymmetry": 0.89, "isotope": "139La", "quadrupole_coupling_size_MHz": 30.9, "highest_NQR_line_MHz": 6.05}, "La2": {"Vzz_1e21_V_per_m2": 3.74, "asymmetry": 0.59, "isotope": "139La", "quadrupole_coupling_size_MHz": 18.7, "highest_NQR_line_MHz": 3.85}, "La3": {"Vzz_1e21_V_per_m2": 2.14, "asymmetry": 0.0, "isotope": "139La", "quadrupole_coupling_size_MHz": 10.7, "highest_NQR_line_MHz": 2.29}, "In": {"Vzz_1e21_V_per_m2": 5.96, "asymmetry": 0.48, "Vzz_axis": "at 55° to its shortest bond (to Sn)", "isotope": "115In", "quadrupole_coupling_size_MHz": 111, "highest_NQR_line_MHz": 18.2}, "Sn1": {"Vzz_1e21_V_per_m2": 12.7, "asymmetry": 0.06}, "Sn2": {"Vzz_1e21_V_per_m2": -15.4, "asymmetry": 0.05}, "Sn3": {"Vzz_1e21_V_per_m2": -14.2, "asymmetry": 0.52}}}, "ground_state": {"method": "r²SCAN", "program": "dft", "energy_above_hull_meV_per_atom": 51, "magnetic_order": "none"}, "notes_on_the_results": {"notes": ["By Löwdin's projections, In's p orbital along the axis of Vzz holds 0.65 electrons, and the two across it 0.74 each on average. These counts move charge from anions to cations, so they compare only between sites with like neighbours, and to about 0.03 electron. In our tests an imbalance of under 0.2 electron followed the gradient poorly.", "At La1, La2, La3, Sn1, Sn2 and Sn3, a coarser mesh of k-points may change the gradient by up to a quarter, or by 0.04 × 10²¹ V/m² where it is small.", "Where the asymmetry is near 1, Vzz's sign and axis say little."]}, "run_times": {"this_property": ["r²SCAN single point with electric field gradients, 2 runs (14 atoms): 29 s (288 k-points) and 32 s (432 k-points) on 16 vCPUs (AMD EPYC).", "r²SCAN single point (14 atoms, 288 k-points): 46 s on 16 vCPUs (AMD EPYC).", "Together these used 29 vCPU-minutes."]}}